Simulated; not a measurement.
{"formula": "Y6AuTe2", "space_group": "P-62m", "property": "Mössbauer parameters", "of": {"nucleus": "197Au"}, "method": {"name": "r²SCAN+rVV10", "program": "dft", "known_error": "Those of linear gold(I) were 11 to 38% too small, and those of square-planar gold(III) up to 1.9 mm/s off, most of all where the measured one is near zero. These runs use the DFT code's usual PAW data, as the ground state did."}, "notes": ["The hyperfine field rests on the calculated magnetic order, leaves out its orbital and dipolar parts, which can be as large, and isn't given as a value. It has hardly been tested at this nucleus, and may be several times off.", "Spin–orbit coupling is left out, which can move the gradients at and beside Au and Te. In our tests it moved some heavy elements' by next to nothing, and Bi's in Bi₂Se₃ by over half.", "The gradients are those of the magnetic state, whose order, uneven filling of the orbitals or slight distortion can give a site a gradient or an asymmetry that the structure's symmetry forbids.", "The line was fitted to shifts from −1.47 to +2.45 mm/s, so one outside that range may be further off."], "caution": "The crystal's structure or ground state is in some doubt; see the notes after the results.", "values": {"sites": {"Au": {"isomer_shift_mm_per_s": null, "quadrupole_splitting_mm_per_s": 3.05, "Vzz_1e21_V_per_m2": 28.7, "asymmetry": 0, "Vzz_axis": "along c", "contact_hyperfine_field_T": null}}}, "structure": {"cell": {"a": 8.402, "c": 4.019}, "sites": [["Y", "3f", 0.4016, 0, 0], ["Y", "3g", 0.7499, 0, 0.5], ["Au", "1a", 0, 0, 0], ["Te", "2d", "1/3", "2/3", 0.5]], "relaxed_in": "r²SCAN+rVV10", "starting_structure": "a calculated one from the Open Quantum Materials Database"}, "ground_state": {"method": "r²SCAN+rVV10", "program": "dft", "energy_above_hull_meV_per_atom": 40, "magnetic_order": "ferromagnetic", "kind_of_order_is_decided_in_this_method": false}, "notes_on_the_results": {"notes": ["The parameters are for atoms at rest. Velocities are for the γ ray of 77.3 keV. The splitting has the sign of eQVzz, for the ground level's tabulated quadrupole moment Q of +547 mb (Stone, IAEA, INDC(NDS)-0833, 2021).", "At Au the isomer shift comes out as +7.09 mm/s.", "At Au the calculation gives a contact hyperfine field of −0.7 T, counted as positive along the crystal's net spin moment.", "By Löwdin's projections in the DFT code, Au's d orbitals hold 9.49 electrons, and dxy + dx²−y² − (dxz + dyz)/2 − dz² is +0.05, with z along the axis of Vzz. These counts move charge from anions to cations, so they compare only between sites with like neighbours, and to about 0.03 electron. A positive imbalance makes Vzz more positive, but uneven p orbitals, which aren't counted, often outweigh it.", "The isomer shift is against a source in Pt, from the density at the nucleus by a straight line that is fitted to the measured shifts of 12 sites. It misses those by nearly a fifth of their range, so the shift isn't given as a value.", "The remaining notes are on the crystal's structure and ground state.", "The crystal lies 40 meV per atom above another structure of this formula, one built by analogy with a form of Y₆AgTe₂, in space group Pnma.", "The magnetic order is undecided, since the lowest states are too close to rank with confidence. DFT often gives a metal weak moments that the real one lacks, so this one's may not be real."]}, "run_times": {"this_property": ["r²SCAN+rVV10 single point with electric field gradients (9 atoms, 2,000 k-points, spin-polarised): 2.2 min on 16 vCPUs (Intel Xeon).", "r²SCAN+rVV10 single point with electric field gradients on a coarser k-mesh as a check (9 atoms, 1,024 k-points, spin-polarised): 11 min on 4 vCPUs (Intel Xeon).", "r²SCAN+rVV10 single point (9 atoms, 432 k-points, spin-polarised): 50 s on 16 vCPUs (AMD EPYC).", "Together these used 92 vCPU-minutes."]}}